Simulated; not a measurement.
{"formula": "CeIn2WO8", "space_group": "Cmmm", "property": "electric field gradients and quadrupole couplings", "method": {"name": "r²SCAN", "program": "dft", "known_error": "In our tests on 74 crystals, 83 quadrupole couplings of various elements lay typically 10% from the measured ones, and within 25% four times in five, though small ones can be far off."}, "notes": ["The gradients are for atoms at rest. Vzz is the tensor's principal value of largest size. A coupling is the size of eQVzz/h, for the isotope's tabulated quadrupole moment Q (Stone, IAEA, INDC(NDS)-0833, 2021). A site's number counts its element's sites in the structure's order.", "Spin–orbit coupling is left out, which can move the gradients at and beside Ce, In and W. In our tests it moved some heavy elements' by next to nothing, and Bi's in Bi₂Se₃ by over half.", "We haven't compared a gradient at W with measurement, so the known error doesn't cover it.", "The remaining notes are on the crystal's structure and ground state.", "The gap in r²SCAN is typically 20 to 30% too narrow, by our tests."], "caution": "Some of these results are doubtful; see the notes after them.", "structure": {"cell": {"a": 6.81, "b": 6.918, "c": 6.678}, "sites": [["Ce", "2a", 0, 0, 0], ["In", "4l", 0, 0.5, 0.2591], ["W", "2d", 0, 0, 0.5], ["O", "4g", 0.3098, 0, 0], ["O", "4h", 0.2846, 0, 0.5], ["O", "8n", 0, 0.1866, 0.2884]], "relaxed_in": "r²SCAN", "starting_structure": "a calculated one from the Alexandria database"}, "values": {"sites": {"Ce": {"Vzz_1e21_V_per_m2": 27.9, "asymmetry": 0.31}, "In": {"Vzz_1e21_V_per_m2": -5.57, "asymmetry": 0.04, "Vzz_axis": "along c", "isotope": "115In", "quadrupole_coupling_size_MHz": 104, "highest_NQR_line_MHz": 17.3}, "W": {"Vzz_1e21_V_per_m2": -6.74, "asymmetry": 0.41}, "O1": {"Vzz_1e21_V_per_m2": 4.17, "asymmetry": 0.91, "isotope": "17O", "quadrupole_coupling_size_MHz": 2.58, "highest_NQR_line_MHz": 0.693}, "O2": {"Vzz_1e21_V_per_m2": -5.76, "asymmetry": 0.34, "isotope": "17O", "quadrupole_coupling_size_MHz": 3.57, "highest_NQR_line_MHz": 1.05}, "O3": {"Vzz_1e21_V_per_m2": 3.94, "asymmetry": 0.75, "isotope": "17O", "quadrupole_coupling_size_MHz": 2.44, "highest_NQR_line_MHz": 0.672}}}, "ground_state": {"method": "r²SCAN", "program": "dft", "energy_above_hull_meV_per_atom": 41, "magnetic_order": "none"}, "notes_on_the_results": {"notes": ["By Löwdin's projections, In's p orbital along the axis of Vzz holds 0.40 electrons, and the two across it 0.38 each on average. These counts move charge from anions to cations, so they compare only between sites with like neighbours, and to about 0.03 electron. In our tests an imbalance of under 0.2 electron followed the gradient poorly.", "Where the asymmetry is near 1, Vzz's sign and axis say little."]}, "run_times": {"this_property": ["r²SCAN single point with electric field gradients (12 atoms, 256 k-points): 25 s on 4 vCPUs (Intel Xeon).", "r²SCAN single point (12 atoms, 256 k-points): 45 s on 4 vCPUs (Intel Xeon).", "Together these used 4.7 vCPU-minutes."]}}